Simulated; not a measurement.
{"formula": "CrVMoO7", "space_group": "P-1", "property": "lattice thermal conductivity", "of": {"temperature_K": 300}, "method": {"name": "the phonons' Boltzmann equation with three-phonon, four-phonon and isotope scattering but none by spins, and wave-like tunnelling between branches, on forces from r²SCAN+U", "program": "The DFT code, and phono3py 4.13, with our own scripts for the force constants, the four-phonon rates and the isotopes' scattering", "known_error": "In our test of r²SCAN near 300 K on 44 crystals that are bonded in three dimensions, it lay typically 13% above single crystals' measured values and 50% above polycrystals', and one in ten was off by a factor of 2. None of those was a metal or a magnet, or held hydrogen. Our first tests had four-phonon rates from the quartic constants alone. With this record's method, on r²SCAN's or r²SCAN+rVV10's forces from the DFT code, 68 crystals' conductivities near 300 K lay a median of 12% above their measured values, and missed them by a factor of 1.3 on average. Most of those have no molecular ion."}, "notes": ["The conductivity is a mean over directions, for the perfect lattice as it is at 0 K, whether or not that survives to this temperature.", "The force constants were fitted to the forces in 70 randomly displaced supercells, with Born charges found by perturbation theory with PBEsol+U, on the crystal as relaxed in that, with a U of 2.8 eV on Cr, 4.38 eV on Mo and 2.4 eV on V.", "The forces are those of the antiferromagnetic state that was calculated, at 0 K. Heat that the spins carry is left out, and so is their scattering of phonons. That scattering would lower the lattice's part, above all where the spins are disordered. In our test at 300 K, MnF₂, MnO and MnTe, and NiO and Fe₂O₃ with a U, came out at 0.7 to 1.4 times their measured conductivities, but Cr₂O₃ at 3.4 times.", "The strongest bonds set the cubic forces' share, which says little of a loosely held atom.", "The carriers' medians are weighted by the heat that each mode carries, and that of the free path needn't be the product of the other two. These medians follow whichever modes still carry the heat, so more scattering can raise them.", "Branches are counted from the lowest at each wavevector.", "The phonons' mesh has 315 wavevectors, and a listed mode's share of the heat is that of all its equivalent wavevectors together. The modes nearest Γ also stand for the longer waves that the mesh misses, so their shares, and those of the lowest frequencies, depend on the mesh.", "Tunnelling between branches is in the conductivity, and is left out of the shares of the heat and of the medians.", "The grains' walls are taken to scatter every phonon. The values by axis within one grain have the bulk crystal's tunnelling.", "An element's sites are numbered in the order in which the structure lists them.", "The heat capacity and the diffusivity too are the vibrations' alone.", "Wavevectors q are in the reciprocal axes of the conventional cell.", "The remaining notes are on the crystal's structure and ground state.", "In our tests on oxides, the gap in r²SCAN with a U missed measured ones by 0.5 eV on average, and was about as often too wide as too narrow.", "r²SCAN+U can choose the wrong magnetic order, or give one to a crystal that really has none."], "values": {"conductivity_W_per_m_K": 3.2, "conductivity_by_axis_W_per_m_K": {"a": 4.2, "b": 2.6, "c": 2.9}, "principal_conductivities_W_per_m_K": [2.5, 2.9, 4.3], "isotopically_pure_conductivity_W_per_m_K": 3.3, "conductivity_in_100_nm_grains_W_per_m_K": 2.7, "conductivity_by_axis_within_one_100_nm_grain_W_per_m_K": {"a": 3.5, "b": 2.0, "c": 2.6}, "frequency_below_which_heat_is_carried_in_100_nm_grains_cm-1": {"50%": 90, "90%": 302}, "percent_of_heat_by_the_lowest_three_branches_in_100_nm_grains": 44, "lattice_thermal_diffusivity_mm2_per_s": 1.5, "isochoric_heat_capacity_MJ_per_m3_K": 2.13, "heat_carriers": {"median_free_path_nm": 8.5, "median_speed_km_per_s": 2.5, "median_lifetime_ps": 3.9, "percent_of_heat_capacity_that_carries_half_the_heat": 2.2}, "frequency_below_which_heat_is_carried_cm-1": {"50%": 68, "90%": 278}, "percent_of_heat_by_frequency_cm-1": {"0 to 50": 35, "50 to 100": 26, "100 to 150": 12, "150 to 200": 8, "200 to 250": 6, "250 to 300": 4, "300 to 350": 3, "350 to 400": 2, "over 400": 4}, "percent_of_heat_by_branch": {"1": 18, "2": 23, "3": 12, "4": 3, "5": 3, "6": 3, "7 to 60": 38}, "modes_that_carry_the_most_heat": [{"branch": 1, "at": "q = (1/9, 0, 0)", "equivalent_wavevectors": 2, "frequency_cm-1": 18, "speed_km_per_s": 3.0, "lifetime_ps": 64, "percent_of_heat": 3.1}, {"branch": 3, "at": "q = (1/9, 0, 0)", "equivalent_wavevectors": 2, "frequency_cm-1": 42, "speed_km_per_s": 5.9, "lifetime_ps": 12, "percent_of_heat": 2.2}, {"branch": 3, "at": "q = (0, 1/7, 0)", "equivalent_wavevectors": 2, "frequency_cm-1": 44, "speed_km_per_s": 4.8, "lifetime_ps": 16, "percent_of_heat": 2.1}, {"branch": 3, "at": "q = (0, 0, 1/5)", "equivalent_wavevectors": 2, "frequency_cm-1": 58, "speed_km_per_s": 6.1, "lifetime_ps": 7.2, "percent_of_heat": 1.9}, {"branch": 2, "at": "q = (1/9, 1/7, 0)", "equivalent_wavevectors": 2, "frequency_cm-1": 34, "speed_km_per_s": 3.4, "lifetime_ps": 28, "percent_of_heat": 1.7}, {"branch": 2, "at": "q = (0, 1/7, 1/5)", "equivalent_wavevectors": 2, "frequency_cm-1": 41, "speed_km_per_s": 3.5, "lifetime_ps": 23, "percent_of_heat": 1.7}, {"branch": 2, "at": "q = (0, 1/7, 0)", "equivalent_wavevectors": 2, "frequency_cm-1": 21, "speed_km_per_s": 2.9, "lifetime_ps": 35, "percent_of_heat": 1.6}, {"branch": 2, "at": "q = (1/9, 0, −1/5)", "equivalent_wavevectors": 2, "frequency_cm-1": 34, "speed_km_per_s": 3.1, "lifetime_ps": 20, "percent_of_heat": 1.1}], "heat_capacity_weighted_anharmonic_linewidth_percent_of_frequency": 2.0, "cubic_forces_at_classical_thermal_displacements_percent_of_harmonic": 14, "four_phonon_percent_of_heat_carrying_phonons_scattering": 11, "tunnelling_percent_of_conductivity": 12}, "structure": {"cell": {"a": 5.523, "b": 6.608, "c": 7.867, "alpha": 83.85, "beta": 90.49, "gamma": 78.26}, "sites": [["Cr", "2i", 0.1733, 0.3124, 0.0951], ["V", "2i", 0.3112, 0.7605, 0.164], ["Mo", "2i", 0.2874, 0.7898, 0.6091], ["O", "2i", 0.0591, 0.6822, 0.7181], ["O", "2i", 0.108, 0.6235, 0.0745], ["O", "2i", 0.2062, 0.0123, 0.1119], ["O", "2i", 0.2091, 0.0538, 0.5973], ["O", "2i", 0.3366, 0.7034, 0.3926], ["O", "2i", 0.4105, 0.3092, 0.9149], ["O", "2i", 0.437, 0.2911, 0.2649]], "relaxed_in": "r²SCAN+U (U = 1 eV on Cr, 1 eV on V and 2.7 eV on Mo)", "starting_structure": "a measured one from the Crystallography Open Database"}, "ground_state": {"method": "r²SCAN+U", "program": "dft", "energy_above_hull_meV_per_atom": 5, "magnetic_order": "antiferromagnetic"}, "notes_on_the_results": {"notes": ["The isotopes' scattering is by Tamura's formula, with each atom's density of modes from our own sum over 16,666 wavevectors, in place of phono3py's widths.", "The four-phonon rates are our own sum of the golden rule. Beside the quartic constants, their amplitude has the cubic ones in second order, which cancel much of the quartic term where stiff bonds swing.", "Resonances, which the three-phonon rates already count, are subtracted from the four-phonon ones, and a rate that then falls below zero is set to zero.", "The direction of the lowest principal value lies 10° from b.", "The mean conductivity may not be converged, since in the relaxation-time approximation it changes by 14% between a coarser mesh of phonons and this one.", "The conductivity would be 12% higher without four-phonon scattering, and 1% lower in the relaxation-time approximation.", "Our own correction for the longest sound waves, which phono3py's mesh samples poorly, gives 10% of the conductivity.", "Tunnelling isn't calculated again for the mean values without four-phonon scattering, with one isotope of each element and in grains, but is held at 0.40 W/(m K).", "By the fitted force constants, the lowest optical mode at Γ is 63 cm⁻¹, with 47% of its kinetic energy on O (15% on O1 and 14% on O7) and 46% on Mo; and the lowest mode of the waves that double the cell, at q = (0, 0, 1/2), is 31 cm⁻¹, with 39% of its kinetic energy on O, 29% on Mo, 16% on Cr and 16% on V. Under 40 cm⁻¹ the fit can be off by tens of cm⁻¹, and can hide a weak instability.", "A separate calculation of its harmonic spectrum, by frozen waves, found no imaginary mode at its own wavevectors."]}, "run_times": {"this_property": ["Drawing of randomly displaced supercells: 7 s on 4 vCPUs (Intel Xeon).", "r²SCAN+U single point, 48 runs (spin-polarised): from 27 s (200 atoms, 1 k-point) to 3.0 min (200 atoms, 4 k-points) on 16 vCPUs, summing to 58 min.", "r²SCAN+U single point, 23 runs (spin-polarised): from 40 s (120 atoms, 1 k-point) to 5.0 min (160 atoms, 2 k-points) on 4 vCPUs, summing to 52 min.", "r²SCAN+U single point, 3 runs (spin-polarised): from 5 s (200 atoms, 2 k-points) to 6 s (200 atoms, 4 k-points) on one H100 GPU, summing to 15 s.", "PBEsol+U single point, 2 runs (40 atoms, spin-polarised): 15 s (24 k-points) and 35 s (80 k-points) on 16 vCPUs (AMD EPYC).", "PBEsol+U relaxation (40 atoms, 24 k-points, spin-polarised, 6 steps): 24 s on 16 vCPUs (AMD EPYC).", "PBEsol+U single point with band energies, 3 runs (40 atoms, 80 k-points, spin-polarised): from 49 s (bands at 39 k-points) to 78 s (bands at 85 k-points) on 16 vCPUs (AMD EPYC), summing to 2.9 min.", "PBEsol+U DFPT permittivity and Born charges with their ground state (40 atoms, 36 k-points, 4×4×4 k-mesh for the field's response in a reduced basis, spin-polarised): 5.8 min on 32 vCPUs (AMD EPYC).", "phono3py and our own script, phonon Boltzmann transport with three-phonon scattering and randomly sampled four-phonon processes, after a fit of force constants to given forces (20 atoms, 315 three-phonon q-points): 15 min on 16 vCPUs (AMD EPYC).", "Together these used 27 vCPU-hours and 15 s of an H100."]}}